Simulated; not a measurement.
{"formula": "C10H16Cl3N5Os", "space_group": "C2/c", "property": "Bader charges", "method": {"name": "r²SCAN+rVV10, with Bader's analysis of the density", "program": "our DFT code", "known_error": "In our tests on over 100 crystals, our DFT code's and VASP's mean charges of an element differed by 0.01 e in the median, and by about 0.3 e at most, in perchlorates, where our DFT code's match a calculation with all the electrons."}, "notes": ["Sites are numbered by element in the order of the structure's list, and are given only where an element's atoms differ by 0.05 e or more.", "A Bader charge is not an oxidation state: in a salt it's usually smaller, and in an alloy it also counts how the atoms share the space.", "Our own script averages the atoms' charges, and gives any maximum of the density on a bond between two like atoms of a non-metal or metalloid to those atoms.", "The values leave out spin–orbit coupling.", "The remaining notes are on the crystal's structure and ground state.", "In a crystal of molecules, the gap in r²SCAN+rVV10 was typically 35 to 45% narrower than by G₀W₀ in our tests."], "values": {"mean_charges_e": {"Os": 1.87, "C": 0.19, "N": -0.77, "H": 0.12, "Cl": -0.58}, "charges_of_unlike_sites_e": {"C1": -0.01, "C2": 0.0, "C3": 0.0, "C4": 0.46, "C5": 0.47, "N1": -0.56, "N2": -0.8, "N3": -0.86, "H1": 0.09, "H2": 0.04, "H3": 0.07, "H4": 0.51, "H5": 0.06, "H6": 0.06, "H7": 0.06, "H8": 0.05, "Cl1": -0.67, "Cl2": -0.54}, "mean_basin_volumes_Å3": {"Os": 12.5, "C": 9.9, "N": 12.4, "H": 6.0, "Cl": 29.4}}, "structure": {"cell": {"a": 10.058, "b": 14.568, "c": 10.033, "beta": 91.77}, "sites": [["Os", "4e", 0, 0.158, 0.25], ["C", "8f", 0.118, 0.3447, 0.5489], ["C", "8f", 0.1372, 0.4798, 0.3799], ["C", "8f", 0.1848, 0.2322, 0.7382], ["C", "8f", 0.1827, 0.4165, 0.4874], ["C", "8f", 0.2066, 0.3096, 0.6461], ["N", "4e", 0, 0.2704, 0.25], ["N", "8f", 0.1792, 0.1423, 0.3569], ["N", "8f", 0.1953, 0.0789, 0.4549], ["H", "8f", 0.0194, 0.3192, 0.5251], ["H", "8f", 0.0339, 0.4648, 0.353], ["H", "8f", 0.1048, 0.1887, 0.699], ["H", "8f", 0.1228, 0.0319, 0.4702], ["H", "8f", 0.1454, 0.4487, 0.9114], ["H", "8f", 0.1585, 0.2567, 0.8368], ["H", "8f", 0.1979, 0.4726, 0.2918], ["H", "8f", 0.2259, 0.3096, 0.2476], ["Cl", "4e", 0, 0.9841, 0.25], ["Cl", "8f", 0.1089, 0.1407, 0.0458]], "relaxed_in": "r²SCAN+rVV10", "starting_structure": "a measured one from the Crystallography Open Database"}, "ground_state": {"method": "r²SCAN+rVV10", "program": "our DFT code", "energy_above_hull_meV_per_atom": 255, "magnetic_order": "none"}, "notes_on_the_results": {"notes": ["The basins leave out 3% of the cell, where the density is under 0.001 electrons per bohr³."]}, "run_times": {"this_property": ["Our DFT code, r²SCAN+rVV10 single point with Bader charges (70 atoms, 63 k-points): 23 s on 16 vCPUs (AMD EPYC)."]}}